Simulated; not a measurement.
{"formula": "SrCa3Ag8", "space_group": "R3m", "property": "electric field gradients and quadrupole couplings", "method": {"name": "r²SCAN", "program": "dft", "known_error": "In our tests on 74 crystals, 83 quadrupole couplings of various elements lay typically 10% from the measured ones, and within 25% four times in five, though small ones can be far off."}, "notes": ["The gradients are for atoms at rest. Vzz is the tensor's principal value of largest size. A coupling is the size of eQVzz/h, for the isotope's tabulated quadrupole moment Q (Stone, IAEA, INDC(NDS)-0833, 2021). A site's number counts its element's sites in the structure's order."], "caution": "Some of these results are doubtful; see the notes after them.", "structure": {"cell": {"a": 5.758, "c": 28.298}, "sites": [["Sr", "3a", 0, 0, 0], ["Ca", "3a", 0, 0, 0.1265], ["Ca", "3a", 0, 0, 0.4986], ["Ca", "3a", 0, 0, 0.6218], ["Ag", "3a", 0, 0, 0.3115], ["Ag", "3a", 0, 0, 0.812], ["Ag", "9b", 0.1667, 0.8333, 0.3965], ["Ag", "9b", 0.1673, 0.8327, 0.8942]], "relaxed_in": "r²SCAN", "starting_structure": "a calculated one from the Alexandria database"}, "values": {"sites": {"Sr": {"Vzz_1e21_V_per_m2": -0.04}, "Ca1": {"Vzz_1e21_V_per_m2": 0.09, "asymmetry": 0.0, "Vzz_axis": "along c (towards a neighbouring Sr)", "isotope": "43Ca", "quadrupole_coupling_size_MHz": 0.087, "highest_NQR_line_MHz": 0.019}, "Ca2": {"Vzz_1e21_V_per_m2": -0.03}, "Ca3": {"Vzz_1e21_V_per_m2": -0.06, "asymmetry": 0.0, "Vzz_axis": "along c (towards a neighbouring Ca)", "isotope": "43Ca", "quadrupole_coupling_size_MHz": 0.064, "highest_NQR_line_MHz": 0.014}, "Ag1": {"Vzz_1e21_V_per_m2": -7.57, "asymmetry": 0.0}, "Ag2": {"Vzz_1e21_V_per_m2": -6.32, "asymmetry": 0.0}, "Ag3": {"Vzz_1e21_V_per_m2": -6.96, "asymmetry": 0.34}, "Ag4": {"Vzz_1e21_V_per_m2": -6.7, "asymmetry": 0.31}}}, "ground_state": {"method": "r²SCAN", "program": "dft", "energy_above_hull_meV_per_atom": 53, "magnetic_order": "none"}, "notes_on_the_results": {"notes": ["At Ca1, a coarser mesh of k-points changes the gradient by 13%.", "At Ca2, a coarser mesh of k-points changes the gradient by 110%.", "At Sr, Ag1, Ag2, Ag3 and Ag4, a coarser mesh of k-points may change the gradient by up to a quarter, or by 0.04 × 10²¹ V/m² where it is small.", "At Sr the asymmetry comes out as 0.00, and 87Sr's coupling and highest NQR line as 0.277 and 0.046 MHz. Only Vzz is given as a value, and it shows only that the gradient is near zero, since in a metal so small a one may be mostly the k-mesh's noise.", "At Ca2 the asymmetry comes out as 0.00, with Vzz along c (towards a neighbouring Ca), and 43Ca's coupling and highest NQR line as 0.027 and 0.006 MHz. Only Vzz is given as a value, and it shows only that the gradient is near zero, since in a metal so small a one may be mostly the k-mesh's noise."]}, "run_times": {"this_property": ["r²SCAN single point with electric field gradients (12 atoms, 864 k-points): 18 s on 16 vCPUs (AMD EPYC).", "r²SCAN single point with electric field gradients (12 atoms, 392 k-points): 49 s on 4 vCPUs (Intel Xeon).", "Together these used 8.1 vCPU-minutes."]}}